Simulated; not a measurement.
{"material": "amorphous SiO₂/largely crystalline HfO₂ with an oxide layer of 50% Ag and 50% Tl", "family": "dipole layers between amorphous silica and largely crystalline hafnia", "design": {"dopant": "Ag", "codopant": "Tl", "share": 50}, "added_cations_1e14_per_cm2": {"Ag": 3.63, "Tl": 3.63}, "method": "Learned potentials made this structure. NEP89 quenched the two films, and PET-MAD relaxed them, and then, with every mass set to 25 u, melted the middle of the stack at 5000 K, held it at 3200 K for 4.5 ps, cooled it to 1400 K in 9 ps and then to 100 K, and relaxed it. r²SCAN at 500 eV (PAW, Γ point, dipole correction) then relaxed it for up to 12 steps, towards 0.12 eV/Å. Atoms tagged 0 stayed where the potentials put them, and those tagged 2 moved as one body. The undoped stacks' and crystalline oxides' values were calculated beforehand in the DFT code, with the same PAW files. A threshold shift is the vacuum step of a blank, which is the same stack with a layer of HfO₂, less this stack's.", "check_against_measurements": "This method missed its check: for six elements, differences between mean shifts were 0.32 V off, where 0.25 was allowed and predicting no change gives 0.44. That supports a large change's direction, and not its size. The other quantities are unchecked. No measured shift was compared for Ag. No measured shift was compared for Tl.", "limits": "There is no silicon channel, gate metal or fixed charge, and the layer was put at the interface by hand. The potentials have no explicit long-range electrostatics. PET-MAD's energies favour large dipoles more than r²SCAN's do, so it probably exaggerates differences between layers. The slab's free faces can set its gap. The melt's height is fixed by an assumed volume for each oxide, which the added thickness mostly repeats.", "note": "This is one small glass. Its step scatters from glass to glass by 0.6 to 1.2 V, depending on the layer, so only the mean of many is a prediction. A state's shares are as the DFT code divides it among the atoms, and another division would give other shares.", "zero_of_the_shifts": "The blank only adds HfO₂ to HfO₂, which should shift nothing, yet its vacuum step lies 0.26 ± 0.05 V from that of the stack with no layer, for an unknown cause. So the zero of these shifts is unsure by about that much, and those from the blank were mostly more negative than the measured ones.", "threshold_shift_of_all_cells_V": {"mean": -0.949, "standard_error": 0.081, "cells": 123, "mean_from_the_stack_with_no_layer": -0.672}, "r2SCAN": {"vacuum_step_hafnia_less_silica_eV": 0.011, "slab_gap_eV": 2.415, "highest_filled_state_shares": {"Si": 0.01, "O": 0.47, "Hf": 0.01, "Ag": 0.49, "Tl": 0.01}, "lowest_empty_state_shares": {"Si": 0.03, "O": 0.34, "Hf": 0.01, "Ag": 0.39, "Tl": 0.23}, "threshold_shift_V": -1.407, "largest_force_left_eV_per_angstrom": 0.101, "dopants": {"Ag": {"effective_coordination_number": 2.91, "oxygen_bond_angstrom": 2.324, "share_of_its_oxygens_on_Si": 0.7, "share_of_its_oxygens_on_Hf": 0.5}, "Tl": {"effective_coordination_number": 3.97, "oxygen_bond_angstrom": 2.712, "share_of_its_oxygens_on_Si": 0.52, "share_of_its_oxygens_on_Hf": 0.71}}, "Si_O_Si_bridges": 41, "oxygens_on_one_Si": 14, "O_O_bonds": 0}, "structure_from_the_learned_potentials": {"cell_angstrom": [10.5, 10.5, 29.0], "elements": "Si O O Si O O O O O O O O O O Si O O O O Si O Si O Si O O O Si O O Si O Si Si O O O O O Si O O Si Si Si Si Si O O O O O O Si Si O O O Si Si Si Si O O O O O O Si Si O O O O Hf O O Hf Hf O O Hf O O O O O Hf Hf O O Hf Hf O O Hf O O O O O Hf O O O Hf Hf Hf O O Hf O O O Hf O O O O O O O O Hf O Hf Hf Hf Hf O O O O O O O O Hf Hf Hf Hf O O O Ag Tl O Ag Ag Ag O Tl O Tl Tl O", "tags": "100111110011010010000000101011011001100100010100000110010011110011111001221221222221111112221121211121212221121212221122112211212111221212221111111111111111", "positions_angstrom": [[4.587, 5.503, 9.824], [6.033, 1.217, 6.417], [3.886, 8.082, 8.733], [1.585, 5.366, 10.631], [2.017, 4.025, 11.429], [0.663, 6.929, 16.015], [10.227, 0.314, 10.138], [4.669, 4.045, 10.636], [4.447, 2.524, 8.144], [1.002, 2.716, 5.38], [3.681, 2.455, 12.604], [8.979, 5.464, 14.93], [8.086, 0.843, 8.103], [1.457, 8.041, 9.838], [3.244, 1.565, 8.673], [6.092, 9.52, 7.949], [1.272, 6.456, 11.8], [9.304, 9.105, 8.152], [6.905, 5.936, 6.146], [1.547, 9.244, 5.984], [5.449, 5.414, 8.396], [9.769, 4.477, 8.613], [0.288, 3.91, 7.513], [2.596, 6.413, 6.107], [8.88, 2.904, 14.0], [10.462, 9.365, 5.705], [7.846, 9.827, 10.335], [6.982, 0.121, 7.119], [5.646, 8.083, 12.932], [2.967, 5.706, 9.8], [2.14, 1.703, 5.995], [9.502, 8.785, 16.525], [4.809, 8.058, 11.573], [4.805, 9.402, 8.92], [7.857, 9.764, 6.051], [8.892, 3.493, 9.529], [3.196, 8.217, 11.85], [8.753, 5.523, 7.923], [1.642, 5.239, 5.509], [3.381, 3.178, 11.199], [5.622, 3.816, 6.244], [9.032, 7.354, 6.088], [8.516, 5.862, 6.359], [9.169, 1.305, 14.219], [4.952, 2.414, 6.593], [2.532, 1.465, 13.301], [9.152, 8.893, 6.517], [4.192, 6.049, 6.088], [2.104, 0.169, 5.443], [2.278, 7.878, 5.402], [9.487, 4.816, 5.498], [2.985, 2.023, 10.153], [0.578, 9.057, 12.034], [5.515, 5.344, 6.76], [2.284, 7.912, 8.484], [5.146, 9.313, 10.523], [2.138, 6.531, 7.662], [2.01, 1.713, 7.631], [8.895, 10.271, 9.252], [1.643, 8.005, 11.45], [0.638, 8.484, 16.485], [8.257, 4.013, 15.065], [3.814, 0.082, 8.511], [1.738, 9.137, 7.588], [0.276, 5.224, 9.715], [1.555, 2.218, 14.343], [5.197, 6.65, 10.779], [9.617, 0.694, 12.763], [0.228, 0.128, 11.704], [0.465, 4.179, 5.923], [3.65, 2.209, 5.646], [1.636, 0.87, 12.064], [7.223, 10.104, 23.553], [1.975, 3.093, 23.571], [8.301, 10.342, 16.512], [1.975, 10.098, 23.558], [4.418, 6.59, 23.62], [2.294, 8.369, 19.57], [5.847, 3.094, 22.079], [9.662, 3.097, 23.617], [7.222, 3.101, 23.547], [0.602, 10.099, 22.087], [9.664, 6.6, 23.61], [0.529, 4.529, 17.753], [8.505, 5.995, 18.29], [0.895, 10.089, 20.024], [3.474, 10.048, 19.776], [4.459, 3.175, 17.861], [7.252, 4.871, 19.421], [1.975, 6.6, 23.569], [4.418, 3.088, 23.614], [0.604, 3.1, 22.096], [1.878, 4.882, 19.44], [8.494, 3.212, 19.471], [9.988, 4.848, 21.801], [4.957, 10.1, 18.186], [2.011, 8.346, 21.607], [3.314, 0.63, 17.551], [5.804, 1.6, 17.917], [3.531, 2.789, 16.167], [7.259, 8.348, 21.602], [9.751, 5.742, 16.779], [9.986, 8.35, 21.795], [1.194, 8.451, 17.987], [2.014, 4.851, 21.614], [8.517, 8.349, 23.184], [3.267, 1.341, 23.192], [7.13, 1.563, 19.471], [3.291, 6.524, 19.895], [7.261, 4.856, 21.598], [2.165, 1.11, 19.446], [4.418, 10.091, 23.617], [6.479, 9.64, 16.861], [9.664, 10.099, 23.61], [8.514, 1.348, 23.181], [7.258, 1.349, 21.595], [0.975, 1.506, 17.756], [5.993, 3.18, 19.974], [9.986, 1.352, 21.797], [4.731, 1.342, 21.796], [6.182, 10.279, 19.828], [6.086, 6.489, 19.916], [4.736, 4.845, 21.804], [3.267, 8.34, 23.193], [4.141, 8.23, 17.987], [4.645, 6.406, 18.501], [8.514, 4.848, 23.184], [1.968, 0.996, 16.002], [5.849, 10.094, 22.084], [0.698, 3.074, 19.904], [7.747, 0.574, 14.662], [3.354, 0.488, 14.296], [2.011, 1.353, 21.607], [4.735, 8.342, 21.802], [0.801, 6.53, 19.96], [7.224, 6.6, 23.563], [6.692, 4.194, 14.728], [0.605, 6.599, 22.092], [5.853, 6.595, 22.09], [3.27, 4.842, 23.197], [9.975, 2.777, 18.187], [5.855, 4.763, 17.905], [3.272, 5.042, 17.855], [3.195, 2.928, 19.358], [6.222, 6.161, 13.85], [6.737, 0.64, 11.773], [10.008, 0.982, 15.56], [5.34, 2.376, 14.76], [5.418, 10.008, 14.328], [6.848, 2.813, 9.17], [1.465, 9.596, 15.679], [8.725, 8.461, 19.456], [8.63, 1.027, 18.114], [2.554, 4.755, 15.072], [8.494, 4.682, 11.681], [8.819, 3.647, 16.592]]}, "structure_after_r2SCAN": {"cell_angstrom": [10.5, 10.5, 29.0], "elements": "Si O O Si O O O O O O O O O O Si O O O O Si O Si O Si O O O Si O O Si O Si Si O O O O O Si O O Si Si Si Si Si O O O O O O Si Si O O O Si Si Si Si O O O O O O Si Si O O O O Hf O O Hf Hf O O Hf O O O O O Hf Hf O O Hf Hf O O Hf O O O O O Hf O O O Hf Hf Hf O O Hf O O O Hf O O O O O O O O Hf O Hf Hf Hf Hf O O O O O O O O Hf Hf Hf Hf O O O Ag Tl O Ag Ag Ag O Tl O Tl Tl O", "tags": "100111110011010010000000101011011001100100010100000110010011110011111001221221222221111112221121211121212221121212221122112211212111221212221111111111111111", "positions_angstrom": [[4.581, 5.505, 9.817], [6.033, 1.217, 6.417], [3.886, 8.082, 8.733], [1.586, 5.368, 10.621], [2.039, 4.053, 11.443], [0.221, 6.873, 15.55], [10.267, 0.315, 9.993], [4.676, 4.054, 10.629], [4.447, 2.524, 8.144], [1.002, 2.716, 5.38], [3.671, 2.382, 12.539], [8.449, 5.496, 14.643], [8.086, 0.843, 8.103], [1.429, 8.025, 9.813], [3.244, 1.565, 8.673], [6.092, 9.52, 7.949], [1.222, 6.457, 11.781], [9.304, 9.105, 8.152], [6.905, 5.936, 6.146], [1.547, 9.244, 5.984], [5.449, 5.414, 8.396], [9.769, 4.477, 8.613], [0.288, 3.91, 7.513], [2.596, 6.413, 6.107], [8.709, 3.013, 13.686], [10.462, 9.365, 5.705], [7.886, 9.862, 10.357], [6.982, 0.121, 7.119], [5.52, 8.034, 12.944], [2.964, 5.711, 9.789], [2.14, 1.703, 5.995], [9.163, 8.799, 16.134], [4.749, 8.058, 11.555], [4.805, 9.402, 8.92], [7.857, 9.764, 6.051], [8.911, 3.506, 9.537], [3.135, 8.23, 11.798], [8.753, 5.523, 7.923], [1.642, 5.239, 5.509], [3.385, 3.191, 11.186], [5.622, 3.816, 6.244], [9.032, 7.354, 6.088], [8.516, 5.862, 6.359], [9.059, 1.428, 13.927], [4.952, 2.414, 6.593], [2.468, 1.388, 13.126], [9.152, 8.893, 6.517], [4.192, 6.049, 6.088], [2.104, 0.169, 5.443], [2.278, 7.878, 5.402], [9.487, 4.816, 5.498], [2.946, 2.087, 10.111], [0.462, 9.038, 11.954], [5.515, 5.344, 6.76], [2.284, 7.912, 8.484], [5.141, 9.312, 10.524], [2.138, 6.531, 7.662], [2.01, 1.713, 7.631], [8.89, 10.282, 9.225], [1.577, 8.008, 11.427], [0.276, 8.429, 16.024], [7.887, 3.971, 14.771], [3.814, 0.082, 8.511], [1.738, 9.137, 7.588], [0.295, 5.238, 9.686], [1.376, 2.16, 14.02], [5.177, 6.667, 10.755], [9.625, 0.807, 12.536], [0.219, 0.119, 11.557], [0.465, 4.179, 5.923], [3.65, 2.209, 5.646], [1.688, 0.747, 11.843], [6.784, 10.043, 23.21], [1.536, 3.032, 23.228], [8.032, 10.388, 16.122], [1.536, 10.037, 23.215], [3.98, 6.529, 23.276], [1.693, 8.26, 19.25], [5.409, 3.032, 21.736], [9.224, 3.036, 23.274], [6.784, 3.039, 23.204], [0.164, 10.037, 21.744], [9.225, 6.539, 23.267], [0.169, 4.501, 17.416], [8.127, 5.965, 17.978], [0.465, 10.016, 19.657], [3.069, 9.806, 19.345], [4.1, 3.131, 17.618], [6.859, 4.816, 19.088], [1.536, 6.539, 23.226], [3.98, 3.027, 23.271], [0.166, 3.038, 21.753], [1.495, 4.825, 19.091], [8.084, 3.161, 19.107], [9.549, 4.787, 21.458], [4.599, 9.996, 17.811], [1.572, 8.285, 21.264], [2.944, 0.513, 17.235], [5.429, 1.527, 17.568], [3.194, 2.7, 15.927], [6.82, 8.286, 21.259], [9.361, 5.709, 16.464], [9.547, 8.288, 21.452], [0.906, 8.358, 17.494], [1.575, 4.789, 21.271], [8.078, 8.287, 22.841], [2.828, 1.28, 22.849], [6.744, 1.502, 19.118], [2.879, 6.577, 19.437], [6.822, 4.795, 21.255], [1.834, 0.971, 19.121], [3.979, 10.029, 23.274], [6.228, 9.719, 16.455], [9.225, 10.037, 23.267], [8.075, 1.287, 22.838], [6.819, 1.288, 21.252], [0.64, 1.445, 17.502], [5.575, 3.117, 19.603], [9.548, 1.29, 21.454], [4.292, 1.28, 21.452], [5.782, 10.209, 19.467], [5.672, 6.426, 19.57], [4.298, 4.783, 21.461], [2.828, 8.279, 22.85], [4.167, 8.108, 17.264], [4.3, 6.373, 18.103], [8.076, 4.787, 22.841], [1.606, 0.952, 15.725], [5.41, 10.033, 21.741], [0.269, 3.084, 19.577], [7.625, 0.666, 14.247], [3.172, 0.395, 14.17], [1.572, 1.292, 21.264], [4.296, 8.281, 21.458], [0.372, 6.487, 19.601], [6.786, 6.538, 23.22], [6.321, 3.97, 14.445], [0.166, 6.538, 21.749], [5.415, 6.533, 21.746], [2.831, 4.78, 22.854], [9.628, 2.73, 17.886], [5.501, 4.716, 17.546], [2.914, 4.951, 17.546], [2.778, 2.832, 19.06], [5.911, 6.04, 13.763], [6.68, 0.793, 11.642], [9.816, 1.127, 15.323], [5.201, 1.982, 14.754], [4.913, 9.548, 14.586], [6.887, 2.816, 9.423], [1.089, 9.564, 15.231], [8.181, 8.423, 19.104], [8.283, 0.992, 17.784], [2.372, 4.684, 14.817], [8.611, 5.178, 11.732], [8.493, 3.634, 16.272]]}, "run_times": ["melt and quench of 2 cells with the learned potential PET-MAD, 64 runs (156 atoms): 1,989 to 6,281 s each on 4 vCPUs (AMD EPYC, Intel Xeon).", "r²SCAN relaxation, 124 runs (156 atoms): 122 to 889 s each on 16 vCPUs (AMD EPYC, Intel Xeon).", "HSE06 single point, 4 runs (156 atoms): 450 to 810 s each on 16 vCPUs (AMD EPYC, Intel Xeon)."]}